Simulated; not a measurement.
{"material": "amorphous Si₀.₈Zn₀.₂O₁.₈ on monolayer WSe₂", "family": "amorphous insulators on monolayer channels", "design": {"channel": "WSe2", "host": "Si", "guest": "Zn", "share": 0.2, "nitrogen": 0}, "what": "one periodic stack of amorphous Si₀.₈Zn₀.₂O₁.₈ and monolayer WSe₂, with two interfaces", "formula": "W12Zn10H8O94Se24Si40", "method": "A stack is periodic, with one perfect trigonal prismatic sheet of 12 formula units between the two faces of a film of the insulator. The film was melted and quenched alone by the learned potential PET-MAD, with every mass set to 25 u, and four hydrogens on each face, which extra anions balance (two H₂O in an oxide). Restraints kept it within 21 Å, the anions apart, and each hydrogen on an anion near its face. That potential, with D3's dispersion, laid the sheet on the film and set the stack's height. Then r²SCAN+rVV10 relaxed its atoms for up to about eight steps at Γ, and r²SCAN at one other k-point lined up the sheet and the film's middle by the potentials at their atoms. The insulator's edges are medians over 6 cells of the glass alone, which PET-MAD quenched and r²SCAN relaxed. They are from PBE0 with 1/ε∞ of exact exchange, in one snapshot of PET-MAD's zero-point and 300 K vibrations. The sheet is cut from the 2H crystal, as r²SCAN+rVV10 relaxes that. Its edges are the free sheet's in HSE06, each moved as spin–orbit coupling moves r²SCAN's. The code is our DFT code, but for the crystal, the spin–orbit shifts and the glass's ε∞, which are VASP's.", "check_against_measurements": {"summary": "This method failed its check, against 20 barriers for holes by photoemission on MoS₂ and WS₂ of one or more layers. A change of insulator was 1.31 eV off (root mean square), where 0.5 was allowed and predicting no change gives 1.28. The values were 1.0 eV off, and the worst, one each of TiO₂ and ZnO, 2.5 eV. Three changes of channel on silica were 0.95 eV off, against 0.57. Six conduction edges by internal photoemission were from 0.4 eV too low to 1.4 eV too high. These figures are from before hydrogen was tethered to the anions in the melt. The channel's gap, which the barrier for electrons subtracts, is unchecked, as are the density, the permittivity and the bonds.", "properties": {}}, "caveats": ["The barriers rest on the dipoles of the film's faces, which the potential and the assumed amount of hydrogen set, and the standard errors leave that out. The potential feels no long-range field, and nothing keeps a film unpolarised. So a stack's barriers are for the film's middle, between faces whose own can differ by 2 eV. An insulator that is grown on a sheet may meet it quite differently, and its screening of the sheet's gap isn't included.", "A stack has a gap if r²SCAN gives it over 0.3 eV at its one k-point. The others are averaged in, and the mean is unsound if they are the majority.", "By our own rule, a cell is partly crystallised if its cations' strongest Bragg peak is over half a perfect crystal's. Glassy ones have 0.15 to 0.4 of it, and some lie between.", "The hybrid's gaps of these glasses can miss those of real films by about 2 eV either way. Silica's is 9.9 eV against a measured 8.9 (Afanas'ev and Stesmans, 2000).", "The quick quench leaves defects in some films, such as molecules of water, or silicon with under four anions."], "against_photoemission": "This very pair wasn't compared. In the check's SiO₂ on multilayer WSe₂, the insulator's conduction edge over the channel's valence edge is 0.41 eV below one group's measured value. This design may miss by another amount.", "this_stack": {"electron_barrier_ev": 1.346, "hole_barrier_ev": 5.173, "r2scan_gap_at_one_k_point_ev": 1.29}, "mean_of_all_stacks": {"electron_barrier_ev": 1.628, "hole_barrier_ev": 4.891, "percent_with_a_gap": 100.0}, "partly_crystallised": false, "strongest_bragg_peak_of_the_cations": 0.172, "closest_pair_across_without_hydrogen": {"atoms": "Se–O", "angstrom": 3.03}, "hydrogens_on_no_anion": 0, "oxygens_with_two_or_more_hydrogens": 1, "silicons_with_under_four_anions": 0, "quench_ps": 14.1, "structure_from_learned_potential": {"lattice_angstrom": [[11.424, 0.0, 0.0], [-5.712, 9.894, 0.0], [0.0, 0.0, 28.326]], "sites_fractional": [["W", 0.1485, 0.6515, 0.056], ["Se", 0.815, 0.3181, 0.9974], ["Se", 0.8156, 0.3185, 0.1148], ["W", 0.3146, 0.9834, 0.0563], ["Se", 0.9822, 0.6513, 0.9971], ["Se", 0.9819, 0.6519, 0.1148], ["W", 0.1488, 0.1516, 0.056], ["Se", 0.8168, 0.8191, 0.9965], ["Se", 0.815, 0.8192, 0.1133], ["W", 0.314, 0.4834, 0.0549], ["Se", 0.9838, 0.1528, 0.9969], ["Se", 0.982, 0.1515, 0.1148], ["W", 0.4808, 0.817, 0.0555], ["Se", 0.1476, 0.4846, 0.9968], ["Se", 0.1493, 0.4847, 0.1145], ["W", 0.4826, 0.3189, 0.0562], ["Se", 0.1497, 0.9853, 0.9972], ["Se", 0.1482, 0.9847, 0.1149], ["W", 0.649, 0.6518, 0.0548], ["Se", 0.3163, 0.3172, 0.9968], ["Se", 0.3156, 0.3187, 0.1147], ["W", 0.8171, 0.9861, 0.0554], ["Se", 0.4813, 0.6509, 0.9962], ["Se", 0.4801, 0.6493, 0.1127], ["W", 0.6492, 0.1517, 0.0563], ["Se", 0.3147, 0.8179, 0.997], ["Se", 0.3159, 0.8173, 0.115], ["W", 0.8157, 0.4854, 0.056], ["Se", 0.4815, 0.1511, 0.9983], ["Se", 0.482, 0.1508, 0.1146], ["W", 0.9825, 0.8183, 0.0557], ["Se", 0.6491, 0.4844, 0.9971], ["Se", 0.6494, 0.4871, 0.1142], ["W", 0.9822, 0.3181, 0.0561], ["Se", 0.6486, 0.9848, 0.9975], ["Se", 0.6488, 0.9836, 0.1142], ["Si", 0.3455, 0.9996, 0.697], ["O", 0.4486, 0.7526, 0.61], ["Si", 0.6092, 0.3431, 0.2552], ["O", 0.5216, 0.6283, 0.4373], ["Si", 0.9333, 0.4301, 0.3779], ["O", 0.4388, 0.4914, 0.3585], ["O", 0.964, 0.7318, 0.6603], ["O", 0.5332, 0.3197, 0.2056], ["O", 0.4449, 0.3377, 0.5164], ["O", 0.6073, 0.882, 0.4675], ["O", 0.3872, 0.3926, 0.8624], ["O", 0.7528, 0.4854, 0.2601], ["O", 0.1798, 0.8841, 0.4999], ["Si", 0.7248, 0.7298, 0.748], ["O", 0.7844, 0.2428, 0.8405], ["Si", 0.8147, 0.5674, 0.3108], ["O", 0.0047, 0.3156, 0.646], ["O", 0.7458, 0.8187, 0.7949], ["O", 0.5236, 0.5691, 0.2716], ["Zn", 0.4418, 0.9161, 0.6076], ["Si", 0.6109, 0.0841, 0.7522], ["Si", 0.1596, 0.0956, 0.4206], ["O", 0.3114, 0.9267, 0.6464], ["O", 0.0955, 0.1824, 0.3986], ["Zn", 0.0672, 0.0117, 0.5816], ["Si", 0.1482, 0.4211, 0.5331], ["Si", 0.5956, 0.0138, 0.4769], ["O", 0.2614, 0.9068, 0.7413], ["O", 0.982, 0.3323, 0.775], ["O", 0.5621, 0.6705, 0.7338], ["O", 0.2652, 0.0807, 0.3864], ["O", 0.9015, 0.5078, 0.3351], ["O", 0.5066, 0.7597, 0.3642], ["Si", 0.5783, 0.7329, 0.4802], ["Si", 0.6541, 0.2389, 0.4126], ["O", 0.1989, 0.3132, 0.5328], ["O", 0.7306, 0.2391, 0.7496], ["Si", 0.8944, 0.8271, 0.6583], ["O", 0.6633, 0.1108, 0.4325], ["O", 0.9853, 0.9313, 0.5277], ["O", 0.139, 0.9978, 0.3085], ["Zn", 0.3572, 0.247, 0.2232], ["Si", 0.5801, 0.3518, 0.4925], ["O", 0.5773, 0.7509, 0.2032], ["Zn", 0.4515, 0.6031, 0.6424], ["O", 0.2455, 0.54, 0.5708], ["O", 0.5454, 0.0624, 0.8064], ["Si", 0.3966, 0.6137, 0.7436], ["Si", 0.7743, 0.6411, 0.5022], ["O", 0.2834, 0.5581, 0.4002], ["O", 0.5041, 0.0528, 0.7109], ["O", 0.1818, 0.1631, 0.2334], ["O", 0.8235, 0.8325, 0.7075], ["O", 0.7736, 0.7638, 0.6202], ["Si", 0.4508, 0.2936, 0.8542], ["Si", 0.6565, 0.1904, 0.5622], ["O", 0.9441, 0.9631, 0.2557], ["O", 0.8045, 0.367, 0.4132], ["O", 0.3236, 0.7972, 0.5454], ["O", 0.3552, 0.5163, 0.7884], ["O", 0.7926, 0.6353, 0.7589], ["O", 0.9985, 0.3609, 0.5542], ["Si", 0.7676, 0.9687, 0.7953], ["O", 0.972, 0.3168, 0.3617], ["O", 0.8547, 0.469, 0.7978], ["O", 0.3928, 0.0807, 0.3048], ["Si", 0.4411, 0.6142, 0.3886], ["O", 0.4631, 0.6742, 0.5209], ["O", 0.5657, 0.9917, 0.3182], ["O", 0.7678, 0.5976, 0.5569], ["O", 0.2556, 0.1428, 0.5682], ["O", 0.5407, 0.3374, 0.8055], ["O", 0.549, 0.324, 0.9], ["O", 0.6986, 0.8124, 0.2863], ["O", 0.6799, 0.9883, 0.7531], ["O", 0.016, 0.982, 0.647], ["O", 0.2413, 0.5128, 0.8701], ["O", 0.7093, 0.9875, 0.8455], ["O", 0.044, 0.9433, 0.436], ["O", 0.5154, 0.1033, 0.5915], ["O", 0.0536, 0.5472, 0.4084], ["Si", 0.8881, 0.5655, 0.6552], ["Si", 0.259, 0.9946, 0.3386], ["O", 0.8922, 0.5099, 0.7074], ["O", 0.2348, 0.1643, 0.4706], ["O", 0.8466, 0.0442, 0.3654], ["O", 0.5513, 0.2591, 0.4465], ["Si", 0.2852, 0.428, 0.8358], ["O", 0.7958, 0.7271, 0.2158], ["O", 0.8857, 0.2353, 0.2226], ["Si", 0.2838, 0.2387, 0.5204], ["Si", 0.6552, 0.0939, 0.8496], ["Si", 0.0446, 0.231, 0.7782], ["O", 0.9246, 0.7105, 0.481], ["O", 0.3286, 0.5295, 0.6945], ["Si", 0.3715, 0.688, 0.56], ["O", 0.7327, 0.5194, 0.6429], ["O", 0.2625, 0.7312, 0.4559], ["Si", 0.6937, 0.6018, 0.6044], ["O", 0.6685, 0.0843, 0.5269], ["Si", 0.5436, 0.7191, 0.2594], ["O", 0.6011, 0.2161, 0.3597], ["O", 0.7143, 0.7423, 0.4991], ["Si", 0.9049, 0.5842, 0.7572], ["O", 0.1546, 0.48, 0.4815], ["O", 0.4198, 0.7361, 0.2719], ["Si", 0.9367, 0.3602, 0.6059], ["Zn", 0.3825, 0.8142, 0.3242], ["O", 0.0566, 0.1843, 0.3078], ["O", 0.066, 0.6813, 0.7656], ["O", 0.6783, 0.5031, 0.4745], ["Zn", 0.1432, 0.1104, 0.6928], ["Zn", 0.675, 0.9226, 0.3465], ["Si", 0.1871, 0.5781, 0.4362], ["Zn", 0.3616, 0.1149, 0.613], ["Si", 0.9862, 0.1784, 0.3593], ["O", 0.683, 0.5434, 0.3409], ["O", 0.6343, 0.2196, 0.2692], ["Zn", 0.1472, 0.3905, 0.685], ["O", 0.9556, 0.5097, 0.6183], ["Si", 0.0339, 0.8712, 0.4861], ["O", 0.3326, 0.1394, 0.8499], ["O", 0.328, 0.7108, 0.7495], ["Si", 0.8403, 0.3229, 0.7905], ["Zn", 0.3335, 0.9878, 0.8367], ["Si", 0.2309, 0.7702, 0.771], ["O", 0.4996, 0.3458, 0.2936], ["O", 0.7764, 0.2518, 0.6009], ["O", 0.1548, 0.2856, 0.8196], ["O", 0.5726, 0.078, 0.8975], ["O", 0.2721, 0.81, 0.825], ["O", 0.2517, 0.8537, 0.3485], ["Si", 0.5485, 0.1202, 0.3135], ["Si", 0.2964, 0.8482, 0.4932], ["Si", 0.534, 0.4898, 0.3175], ["O", 0.1142, 0.235, 0.7272], ["O", 0.3153, 0.1239, 0.6859], ["O", 0.8895, 0.728, 0.2986], ["O", 0.6532, 0.3089, 0.5328], ["Si", 0.8346, 0.8097, 0.2663], ["O", 0.9259, 0.0785, 0.7894], ["O", 0.4392, 0.979, 0.4808], ["O", 0.5349, 0.5394, 0.6044], ["Si", 0.0872, 0.0816, 0.2773], ["H", 0.944, 0.2291, 0.246], ["H", 0.7755, 0.6344, 0.2194], ["H", 0.8067, 0.2202, 0.24], ["H", 0.6544, 0.7411, 0.1948], ["H", 0.6315, 0.4125, 0.808], ["H", 0.5637, 0.2508, 0.9087], ["H", 0.5937, 0.0421, 0.9255], ["H", 0.2513, 0.5972, 0.859]]}, "structure_after_r2scan": {"lattice_angstrom": [[11.424, 0.0, 0.0], [-5.712, 9.894, 0.0], [0.0, 0.0, 28.326]], "sites_fractional": [["W", 0.0877, 0.6419, 0.0509], ["Se", 0.7541, 0.3086, 0.9925], ["Se", 0.7549, 0.3096, 0.1108], ["W", 0.2542, 0.9754, 0.051], ["Se", 0.9208, 0.6414, 0.992], ["Se", 0.9214, 0.6424, 0.11], ["W", 0.088, 0.1422, 0.051], ["Se", 0.7552, 0.8097, 0.9917], ["Se", 0.7556, 0.8099, 0.1091], ["W", 0.2541, 0.4753, 0.0506], ["Se", 0.9223, 0.1433, 0.9919], ["Se", 0.9222, 0.1425, 0.1104], ["W", 0.4194, 0.8072, 0.0512], ["Se", 0.0869, 0.4749, 0.992], ["Se", 0.088, 0.4754, 0.1101], ["W", 0.4215, 0.3097, 0.0513], ["Se", 0.0882, 0.9758, 0.9919], ["Se", 0.0874, 0.9751, 0.1101], ["W", 0.5873, 0.6433, 0.0506], ["Se", 0.2549, 0.3087, 0.992], ["Se", 0.2545, 0.3092, 0.1101], ["W", 0.7569, 0.9769, 0.0511], ["Se", 0.4202, 0.642, 0.9915], ["Se", 0.4195, 0.641, 0.1097], ["W", 0.5879, 0.1434, 0.052], ["Se", 0.2541, 0.8088, 0.9919], ["Se", 0.2539, 0.8085, 0.1102], ["W", 0.7543, 0.4757, 0.0513], ["Se", 0.4216, 0.1431, 0.9925], ["Se", 0.4197, 0.1419, 0.1104], ["W", 0.9217, 0.8088, 0.0507], ["Se", 0.5878, 0.4762, 0.9922], ["Se", 0.5883, 0.4781, 0.11], ["W", 0.9209, 0.3085, 0.0514], ["Se", 0.5879, 0.9755, 0.994], ["Se", 0.5881, 0.9747, 0.1102], ["Si", 0.3616, 0.0029, 0.6982], ["O", 0.4637, 0.755, 0.6139], ["Si", 0.6214, 0.3432, 0.2565], ["O", 0.5292, 0.6288, 0.441], ["Si", 0.9499, 0.4344, 0.3786], ["O", 0.4567, 0.4922, 0.3621], ["O", 0.9847, 0.742, 0.6608], ["O", 0.5459, 0.3206, 0.2068], ["O", 0.4604, 0.3427, 0.5171], ["O", 0.627, 0.8871, 0.4692], ["O", 0.4047, 0.3939, 0.8637], ["O", 0.7658, 0.4841, 0.2615], ["O", 0.1998, 0.8889, 0.5028], ["Si", 0.7414, 0.7331, 0.7495], ["O", 0.7918, 0.2405, 0.8411], ["Si", 0.8294, 0.5688, 0.3112], ["O", 0.025, 0.3255, 0.646], ["O", 0.7609, 0.8227, 0.7959], ["O", 0.5377, 0.5661, 0.2746], ["Zn", 0.4604, 0.9194, 0.6115], ["Si", 0.628, 0.0889, 0.7509], ["Si", 0.1724, 0.0959, 0.4226], ["O", 0.3247, 0.93, 0.6472], ["O", 0.1057, 0.1813, 0.4018], ["Zn", 0.0849, 0.0177, 0.5837], ["Si", 0.1673, 0.4265, 0.5339], ["Si", 0.615, 0.0186, 0.4786], ["O", 0.2804, 0.9105, 0.7426], ["O", 0.9964, 0.3349, 0.7778], ["O", 0.5776, 0.6728, 0.7353], ["O", 0.2785, 0.0821, 0.3884], ["O", 0.9204, 0.5134, 0.3358], ["O", 0.529, 0.7631, 0.3659], ["Si", 0.5974, 0.738, 0.482], ["Si", 0.6699, 0.2417, 0.4132], ["O", 0.213, 0.3145, 0.5353], ["O", 0.7479, 0.2447, 0.7495], ["Si", 0.9122, 0.8348, 0.6596], ["O", 0.6834, 0.1177, 0.435], ["O", 0.0028, 0.9308, 0.531], ["O", 0.1499, 0.9939, 0.3111], ["Zn", 0.3697, 0.241, 0.2228], ["Si", 0.595, 0.354, 0.4933], ["O", 0.5711, 0.7289, 0.2026], ["Zn", 0.4687, 0.6083, 0.6473], ["O", 0.2658, 0.5447, 0.5716], ["O", 0.5577, 0.0661, 0.8034], ["Si", 0.4121, 0.6177, 0.7473], ["Si", 0.792, 0.6434, 0.5039], ["O", 0.2999, 0.5667, 0.3992], ["O", 0.5226, 0.0558, 0.7088], ["O", 0.197, 0.1595, 0.2356], ["O", 0.8398, 0.8357, 0.709], ["O", 0.7917, 0.7715, 0.6213], ["Si", 0.464, 0.294, 0.8494], ["Si", 0.6733, 0.1938, 0.5638], ["O", 0.9563, 0.9664, 0.2585], ["O", 0.819, 0.3714, 0.4131], ["O", 0.3447, 0.8023, 0.5477], ["O", 0.3725, 0.5223, 0.7922], ["O", 0.8093, 0.6388, 0.7605], ["O", 0.0175, 0.3721, 0.5544], ["Si", 0.7801, 0.9718, 0.7962], ["O", 0.9899, 0.3213, 0.3634], ["O", 0.8707, 0.4718, 0.7989], ["O", 0.4044, 0.0801, 0.3066], ["Si", 0.4584, 0.6177, 0.39], ["O", 0.4917, 0.6852, 0.5258], ["O", 0.578, 0.9905, 0.3181], ["O", 0.78, 0.6001, 0.5589], ["O", 0.2737, 0.1478, 0.57], ["O", 0.5153, 0.324, 0.7941], ["O", 0.6002, 0.3371, 0.8801], ["O", 0.7091, 0.8122, 0.2838], ["O", 0.6975, 0.9932, 0.7523], ["O", 0.0327, 0.9905, 0.6491], ["O", 0.2411, 0.4998, 0.8722], ["O", 0.7153, 0.9872, 0.8452], ["O", 0.0593, 0.9431, 0.4389], ["O", 0.5345, 0.1054, 0.5943], ["O", 0.0678, 0.5493, 0.411], ["Si", 0.9089, 0.5756, 0.657], ["Si", 0.2721, 0.9944, 0.3407], ["O", 0.9182, 0.5228, 0.709], ["O", 0.2481, 0.1654, 0.4727], ["O", 0.8596, 0.0489, 0.3656], ["O", 0.5667, 0.2617, 0.4474], ["Si", 0.2996, 0.4275, 0.8385], ["O", 0.8127, 0.7348, 0.2135], ["O", 0.864, 0.2087, 0.2175], ["Si", 0.2996, 0.2423, 0.5218], ["Si", 0.6595, 0.0926, 0.8487], ["Si", 0.0582, 0.2329, 0.7802], ["O", 0.9447, 0.711, 0.4849], ["O", 0.3419, 0.5331, 0.6983], ["Si", 0.3923, 0.6935, 0.5628], ["O", 0.7527, 0.5299, 0.6461], ["O", 0.2789, 0.7331, 0.4586], ["Si", 0.7104, 0.6085, 0.6069], ["O", 0.6866, 0.0878, 0.529], ["Si", 0.5514, 0.7111, 0.2595], ["O", 0.6133, 0.2125, 0.361], ["O", 0.7356, 0.7469, 0.4983], ["Si", 0.9246, 0.5907, 0.7599], ["O", 0.1781, 0.4829, 0.4817], ["O", 0.4304, 0.7297, 0.2752], ["Si", 0.9553, 0.3695, 0.6063], ["Zn", 0.3969, 0.8141, 0.3259], ["O", 0.0766, 0.1865, 0.3107], ["O", 0.0846, 0.689, 0.77], ["O", 0.6963, 0.5054, 0.4763], ["Zn", 0.1627, 0.1171, 0.6955], ["Zn", 0.6928, 0.9238, 0.3429], ["Si", 0.2045, 0.582, 0.4368], ["Zn", 0.3788, 0.1165, 0.6138], ["Si", 0.0017, 0.1812, 0.3606], ["O", 0.6999, 0.5439, 0.343], ["O", 0.6454, 0.2184, 0.2702], ["Zn", 0.1599, 0.3968, 0.6882], ["O", 0.9733, 0.5184, 0.6193], ["Si", 0.0523, 0.8725, 0.489], ["O", 0.3467, 0.1405, 0.8551], ["O", 0.3461, 0.7169, 0.7529], ["Si", 0.8534, 0.3248, 0.7924], ["Zn", 0.3569, 0.9903, 0.8482], ["Si", 0.2505, 0.7785, 0.7749], ["O", 0.5149, 0.3444, 0.2965], ["O", 0.7954, 0.2598, 0.6015], ["O", 0.1722, 0.2858, 0.8201], ["O", 0.5561, 0.0598, 0.8919], ["O", 0.2924, 0.8173, 0.8286], ["O", 0.2689, 0.8557, 0.3518], ["Si", 0.5604, 0.1191, 0.3142], ["Si", 0.3156, 0.8518, 0.4954], ["Si", 0.5494, 0.4881, 0.3202], ["O", 0.1244, 0.2374, 0.7284], ["O", 0.3316, 0.1274, 0.6873], ["O", 0.9003, 0.7284, 0.2977], ["O", 0.6647, 0.3092, 0.5344], ["Si", 0.8469, 0.811, 0.2649], ["O", 0.9392, 0.0809, 0.7916], ["O", 0.458, 0.9825, 0.4826], ["O", 0.5515, 0.5452, 0.6087], ["Si", 0.1017, 0.0808, 0.2795], ["H", 0.9274, 0.2076, 0.2396], ["H", 0.799, 0.6441, 0.2149], ["H", 0.7921, 0.2039, 0.2369], ["H", 0.6515, 0.7275, 0.1926], ["H", 0.6057, 0.3977, 0.7892], ["H", 0.5905, 0.3098, 0.9127], ["H", 0.568, 0.0267, 0.9227], ["H", 0.2814, 0.5964, 0.8735]]}, "definitions": "The barrier for holes is the channel's valence edge less the insulator's, and that for electrons is the insulator's conduction edge less the channel's. By our own rule, the glass's valence edge passes over one filled level for every 20 anions, which in oxides usually puts it 0.2 to 0.7 eV under the highest, and with nitrogen can put it further. Its conduction edge passes over up to as many empty levels that are spread over fewer than ten atoms.", "run_times": ["r²SCAN and HSE06 on the channel in our DFT code, 2 runs (3 to 12 atoms): 24 to 45 s each on 16 vCPUs (AMD EPYC, Intel Xeon).", "melt, quench and vibrations of the glass with PET-MAD, 6 runs (112 atoms): 1,899 to 2,480 s each on 4 vCPUs (AMD EPYC).", "r²SCAN relaxation of the glass in our DFT code, 6 runs (112 atoms): 128 to 332 s each on 16 vCPUs (AMD EPYC).", "levels of the glass in our DFT code, once with HSE06 and twice with dielectric-dependent PBE0, 6 runs (112 atoms): 210 to 525 s each on 16 vCPUs (AMD EPYC, Intel Xeon).", "melt and quench of the film with PET-MAD, 16 runs (152 atoms): 908 to 1,952 s each on 4 vCPUs (AMD EPYC, Intel Xeon).", "relaxation of the sheet on the film with PET-MAD and D3, 16 runs (188 atoms): 293 to 1,693 s each on 4 vCPUs (AMD EPYC, Intel Xeon).", "r²SCAN+rVV10 relaxation of the stack in our DFT code, 16 runs (188 atoms): 81 to 198 s each on 16 vCPUs (AMD EPYC, Intel Xeon)."]}